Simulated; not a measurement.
{"formula": "Sr4Pd2Cu", "space_group": "Cm", "property": "orbital make-up of the electronic states", "method": {"name": "r²SCAN, with Löwdin's projections of the states", "program": "our DFT code", "known_error": "In our tests on 61 crystals, our DFT code and VASP agreed within 0.05 eV on a centre and 1 point on a share nine times in ten, but another choice of orbitals often changes a share by 10 to 60% of itself, and typically moves a centre by 0.1 eV, or by 0.3 for an early metal's d and 0.7 for a metal's p."}, "notes": ["Our DFT code projects the states on free atoms' orbitals, made orthogonal by Löwdin's method, and our own script averages over energy, so counts and shares are approximate.", "A shell's centre is the mean energy of the middle 80% of its filled states, over all its element's atoms, and its marks are the means around their 10% and 90% points. Its count includes its share of the bonds, so a formally empty shell has one too.", "Energies are from the Fermi level, and states are counted down to −12 eV. A shell may have gaps between its marks, so its centre is a mean and needn't be a level. Weight in a distant band can pull a mark far out, and the centre too.", "Densities of states are of both spins, and are converged to about 5%, except beside narrow peaks and in dips. Those at the Fermi level are averaged over about 0.1 eV, so beside a steep edge they take in its tail.", "The rest of the states lies in shells that aren't named, such as most elements' outer s, or in no orbital, as between the atoms. Most metals' empty p shells aren't projected on, so their neighbours' counts and shares take in part of that weight.", "The empty d shell of Sr is projected on for the shares, and not for the counts.", "The d shell of Sr is wide enough to take in part of the neighbours' states, so its weight at the Fermi level can be too high."], "structure": {"cell": {"a": 12.29, "b": 9.179, "c": 8.283, "beta": 108.72}, "sites": [["Sr", "2a", 0, 0, 0], ["Sr", "2a", 0.0101, 0, 0.5061], ["Sr", "2a", 0.4889, 0, 0.9917], ["Sr", "2a", 0.5006, 0, 0.5038], ["Sr", "4b", 0.221, 0.2451, 0.8594], ["Sr", "4b", 0.2408, 0.2472, 0.3639], ["Pd", "2a", 0.2776, 0, 0.1378], ["Pd", "2a", 0.2896, 0, 0.64], ["Pd", "4b", 0.4327, 0.2592, 0.714], ["Cu", "2a", 0.7796, 0, 0.1355], ["Cu", "2a", 0.8069, 0, 0.6531]], "relaxed_in": "r²SCAN", "starting_structure": "a calculated one from the Alexandria database"}, "values": {"filled_shells": {"Pd 4d": {"electrons_per_atom": 9.7, "centre_eV": -2.73, "lower_mark_eV": -3.4, "upper_mark_eV": -2.0}, "Cu 3d": {"electrons_per_atom": 9.9, "centre_eV": -2.74, "lower_mark_eV": -3.2, "upper_mark_eV": -2.2}}, "states_at_the_fermi_level_per_eV_per_atom": 0.4, "mean_states_per_eV_per_atom_in_ranges_from_the_fermi_level": {"−1.5 to 0 eV": 0.43, "−0.3 to 0 eV": 0.36, "0 to 0.3 eV": 0.47, "0 to 1.5 eV": 0.74}, "shares_at_the_fermi_level_percent": {"Sr 4d": 60, "Pd 4d": 5, "Cu 3d": 1, "the rest": 34}, "states_at_the_fermi_level_per_eV_per_atom_of_its_element": {"Sr 4d": 0.42, "Pd 4d": 0.066, "Cu 3d": 0.032}}, "ground_state": {"method": "r²SCAN", "program": "our DFT code", "energy_above_hull_meV_per_atom": 49, "magnetic_order": "none"}, "notes_on_the_results": {"notes": ["Within 1.5 eV of the Fermi level the density of states, per eV and atom and averaged over about 0.1 eV, is highest (1.12) at +1.40 eV. Within 1.5 eV of the Fermi level it is lowest (0.34) at −0.25 eV."]}, "run_times": {"this_property": ["Our DFT code, r²SCAN single point with density of states, 2 runs (14 atoms, 5×5×5 k-mesh, 9×9×9 k-mesh for the density of states): 1.9 to 2.9 min each on 16 vCPUs (AMD EPYC).", "Of these, the runs added for the analysis of the shells (methods run: r²SCAN) used 46 vCPU-minutes.", "Of these, the runs added for the analysis of the Fermi level (methods run: r²SCAN) used 31 vCPU-minutes.", "A calculation may also rest on runs that weren't added for it."]}}